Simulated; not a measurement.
{"formula": "NaTl", "space_group": "P6_3/mmc", "property": "Bader charges", "method": {"name": "r²SCAN, with Bader's analysis of the density", "program": "our DFT code", "known_error": "In our tests on over 100 crystals, our DFT code's and VASP's mean charges of an element differed by 0.01 e in the median, and by about 0.3 e at most, in perchlorates, where our DFT code's match a calculation with all the electrons."}, "notes": ["Sites are numbered by element in the order of the structure's list, and are given only where an element's atoms differ by 0.05 e or more.", "A Bader charge is not an oxidation state: in a salt it's usually smaller, and in an alloy it also counts how the atoms share the space.", "Our own script averages the atoms' charges, and gives any maximum of the density on a bond between two like atoms of a non-metal or metalloid to those atoms.", "Electrons between the atoms, as in an electride, count as an atom's unless the density has a maximum there.", "The values leave out spin–orbit coupling.", "The remaining notes are on the crystal's structure and ground state.", "A real form can lie above another if it is made at high pressure or temperature. DFT can also misrank two forms, as r²SCAN puts rutile above anatase, and hcp Co above bcc."], "structure": {"cell": {"a": 5.161, "c": 10.276}, "sites": [["Na", "4f", "1/3", "2/3", 0.5797], ["Tl", "2b", 0, 0, 0.25], ["Tl", "2c", "1/3", "2/3", 0.25]], "relaxed_in": "r²SCAN", "starting_structure": "a calculated one from the Materials Project"}, "values": {"mean_charges_e": {"Na": 0.77, "Tl": -0.77}, "charges_of_unlike_sites_e": {"Tl1": -0.52, "Tl2": -1.03}, "mean_basin_volumes_Å3": {"Na": 12.2, "Tl": 47.1}}, "ground_state": {"method": "r²SCAN", "program": "our DFT code", "energy_above_hull_meV_per_atom": 47, "magnetic_order": "none"}, "notes_on_the_results": {"notes": ["The remaining notes are on the crystal's structure and ground state.", "The crystal lies 47 meV per atom above another structure of this formula, a measured one (COD 1522845) in space group Fd-3m."]}, "run_times": {"this_property": ["Our DFT code, r²SCAN single point with Bader charges (8 atoms, 500 k-points): 7 s on 4 vCPUs (AMD EPYC)."]}}